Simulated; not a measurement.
{"formula": "LaRuPN", "space_group": "P4/nmm", "property": "optical response and colour of a metal", "method": {"name": "r²SCAN", "program": "dft", "known_error": "In our tests on 21 metals, its reflectance near 633 nm missed the measured one by 4 percentage points in the median, but by 19 to 28 in copper, TiN and AuAl₂, and in an earlier test by 38 in VN."}, "notes": ["The spectrum is that of independent particles, without local fields or spin–orbit coupling. The free electrons' damping isn't calculated, but taken as 0.1 eV. The transitions between bands are smeared by 0.1 eV, and their lifetimes, which would smooth peaks and dips, are left out.", "A reflectance is a flat surface's at normal incidence, and the colour is that of its mirror reflection in daylight. They and ε are means over polarisations. The film is free-standing and has that mean ε, and the sunlight is AM1.5G. The sphere is far smaller than the wavelength, and a value for a range is a mean over photon energy.", "r²SCAN misplaces the f levels of La, so the transitions from or to them are unreliable.", "The lowest plasmon is taken as the first energy at which ε₁ rises through zero with an ε₂ under 2, or under 5 if that zero is sharp. The strongest peak of energy loss can lie far higher."], "values": {"unscreened_plasma_energy_of_free_electrons_eV": 3.75, "least_unscreened_plasma_energy_over_polarisations_eV": 3.64, "polarisation_of_plasmon_and_onset": "none, as they are those of the mean ε", "lowest_plasmon_eV": 1.0, "interband_onset_eV": null, "width_of_clear_window_above_plasmon_eV": 0.0, "reflectance_percent": {"450 nm": 33, "550 nm": 34, "633 nm": 33, "650 nm": 33}, "permittivity_at_633_nm": {"ε1": 9.7, "ε2": 7.1}, "interband_ε2": {"0.5 eV": 1.0, "0.75 eV": 1.1, "1 eV": 1.3, "1.25 eV": 2.8, "1.5 eV": 4.3, "2 eV": 6.8, "3 eV": 8.7, "5 eV": 8.7}, "colour_CIELAB": {"L*": 65, "a*": -2, "b*": 0, "C*": 2}, "sunlight_absorbed_by_an_opaque_piece_percent": 64, "daylight_through_a_10_nm_film_percent": 42, "width_of_hyperbolic_range_eV": 0.0, "absorption_of_a_small_sphere_in_water_um2_per_um3": {"400 to 700 nm": 9.8, "700 to 1350 nm": 7.6}, "mean_interband_ε2_from_800_to_2500_nm": 2.1}, "structure": {"origin_choice": 2, "cell": {"a": 3.987, "c": 8.011}, "sites": [["La", "2c", 0.25, 0.25, 0.3332], ["Ru", "2a", 0.75, 0.25, 0], ["P", "2c", 0.25, 0.25, 0.8528], ["N", "2c", 0.25, 0.25, 0.6406]], "relaxed_in": "r²SCAN", "starting_structure": "a calculated one from the Alexandria database"}, "ground_state": {"method": "r²SCAN", "program": "dft", "energy_above_hull_meV_per_atom": 0, "magnetic_order": "none"}, "notes_on_the_results": {"notes": ["The free electrons' plasma energy is 3.75 eV (3.8 across c and 3.6 along c). With the transitions between bands, the lowest plasmon lies at 1.00 eV, where the mean ε₁ rises through zero and ε₂, with the free electrons' part, is 2.7. With such a loss a zero counts only if its width is under a fifth of its energy, and this one's width is 0.16 eV, which depends on the assumed damping. By axis, the lowest plasmons are: none under 8 eV (a zero at 1.07 eV is too damped) across c and 0.90 eV along c.", "Up to 8 eV, the mean ε₂ of the transitions between bands has local peaks of 10 at 2.5 eV, 9.7 at 3.9 eV and 9.6 at 4.7 eV. It is already over 1 at 0.3 eV, the lowest energy that is looked at, so no onset is given. It is over 1 at the plasmon, so no clear window, in which it would stay under 1, opens there.", "At 633 nm, depending on the polarisation, it reflects 32% across c and 35% along c, a contrast of 3 points.", "Between 0.5 and 5 eV, a small sphere of it in water absorbs with its most prominent peak at 0.95 eV, where its cross-section for each volume is 25 μm² per μm³ and ε is −3.3 + 3.0i for the polarisation that absorbs most. By 5 eV that cross-section has risen further, to 36. The sphere's plasmon needs ε₁ near −3.5 and a small ε₂.", "From 0.91 eV to 1.06 eV, ε₁ is negative for one polarisation and positive for another, and that is the widest of several such stretches. But to count as hyperbolic it has to be larger in size than ε₂ in both, and no such range is 0.05 eV wide. Within that stretch it comes nearest at 0.96 eV, where ε is −3.0 + 3.0i across c and 2.3 + 2.3i along c."]}, "run_times": {"this_property": ["r²SCAN single point with independent-particle optics (8 atoms, 486 k-points, 111 bands, k·p interpolation between the k-points): 81 s on 4 vCPUs (AMD EPYC)."]}}